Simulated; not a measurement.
{"material": "amorphous Sn₄₂Zn₂₇Al₂₅Ga₆ oxide", "family": "amorphous oxide semiconductors", "design": {"base": "Sn", "second": "Zn", "second_percent": 27, "third": "Ga", "third_percent": 6, "fourth": "Al", "fourth_percent": 25}, "nominal_atomic_percent": {"Al": 9.71, "Ga": 2.33, "O": 61.17, "Sn": 16.31, "Zn": 10.49}, "method": "One cell of this glass, which learned potentials quenched from the melt and DFT then relaxed. One cell's values scatter about the glass's. Springs kept the hot anions from pairing. So fast a quench leaves more disorder than a real glass has, and the composition may really crystallise or unmix. VASP then calculated the cells in r²SCAN+rVV10 at one k-point, without spin. A cell counts as relaxed if no force is over 0.15 eV/Å. A learned potential proposes how the ions follow a strain or a field, and directions in which it slides are pinned. That can leave one cell's modulus a fifth too high. The moduli are Voigt's averages, an upper bound. Neighbours are counted within 1.32 times the cation's usual distance to its three nearest anions, and their means are over the cations. The mean bond length averages each kind of bond's median. The formation energy is from the elements' crystals and molecules, whose runs had their own cutoff and k-meshes, with no correction. The electrons' responses are plain r²SCAN's. The spectrum is of independent electrons on a finer mesh, with the empty bands raised by HSE06's shift. Tauc's line is fitted where α is 30,000 to 200,000 per cm, and no gap is given where it ends well below the cells' lowest transitions. The index is at 633 nm, from ε∞ in a finite field, with that spectrum's dispersion.", "check_against_measurements": {"summary": "Against measurements on dense films and bulk glasses of oxides and oxynitrides, this method's mean error, and its root-mean-square error in a change, were: density 1% low and 5% (45 cases); Young's modulus 18% low and 21% (29 cases); index 1% high and 3% (34 cases); dielectric constant κ 3% low and 37% (76 cases); Tauc gap 13% low and 23% (31 cases, and 1 with no value). Over amorphous materials of all sorts, they were 1% high and 2% for 50 bond lengths, and 1% high and 13% for 53 coordination numbers. No formation energy or thermal conductivity was compared.", "properties": {"density": {"bar": "met", "least_change_taken_as_resolved": "12%"}, "Young's modulus": {"bar": "missed, with an error in a change of 21% (23% among films), against a bar of 11% and 64% for predicting no change", "least_change_taken_as_resolved": "26%"}, "refractive index": {"bar": "missed, with an error in a change of 4.1% among films, against a bar of 3.5% and 19% for predicting no change", "least_change_taken_as_resolved": "7%"}, "dielectric constant κ": {"bar": "missed, with an error in a change of 37% (45% among films), against a bar of 15% and 90% for predicting no change", "least_change_taken_as_resolved": "57%"}, "mean bond length": {"bar": "missed, with an error in a change of 2.7% among films, against a bar of 2% and 22% for predicting no change", "least_change_taken_as_resolved": "4%"}, "mean coordination number": {"bar": "missed, with an error in a change of 13% (15% among films), against a bar of 10% and 69% for predicting no change", "least_change_taken_as_resolved": "17%"}}}, "atoms_in_the_cell": {"Al": 9, "Ga": 3, "O": 60, "Sn": 16, "Zn": 10}, "density_g_per_cm3": 5.486, "youngs_modulus_gpa": 133.623, "mean_coordination": 5.158, "mean_bond_length_angstrom": 1.987, "formation_energy_ev_per_atom": -2.061, "bulk_modulus_gpa": 107.608, "shear_modulus_gpa": 51.67, "failures": [], "structure_from_the_learned_potential": {"cubic_cell_side_angstrom": 10.637, "positions_angstrom": {"Al": [[3.05, 9.865, 4.744], [10.223, 8.304, 8.357], [5.051, 7.257, 4.609], [9.921, 5.684, 7.2], [9.392, 2.327, 1.627], [10.234, 3.771, 9.777], [0.942, 6.553, 10.169], [1.355, 1.256, 10.474], [7.182, 3.573, 10.606]], "Ga": [[10.171, 1.025, 7.549], [6.96, 6.406, 2.584], [6.479, 0.819, 1.251]], "O": [[1.28, 10.377, 4.731], [6.401, 8.404, 7.745], [2.287, 8.084, 5.173], [10.08, 6.414, 8.883], [6.825, 5.949, 9.124], [0.93, 8.386, 9.486], [1.987, 6.155, 8.668], [6.047, 7.848, 3.217], [0.411, 7.759, 3.249], [7.71, 2.308, 1.101], [10.104, 6.652, 0.756], [4.82, 1.757, 1.166], [3.412, 4.096, 1.472], [1.449, 5.508, 2.841], [6.41, 4.295, 6.838], [1.779, 1.683, 1.623], [2.28, 2.987, 7.166], [2.956, 9.224, 2.946], [2.262, 10.351, 0.317], [5.804, 4.547, 0.5], [4.628, 7.825, 10.18], [2.241, 7.249, 0.689], [6.71, 0.666, 3.184], [6.259, 2.637, 9.421], [5.158, 9.956, 1.548], [8.499, 1.488, 8.284], [6.419, 0.222, 7.344], [3.359, 0.046, 6.367], [0.303, 7.566, 6.774], [6.499, 4.716, 3.054], [8.98, 9.332, 4.849], [8.675, 4.427, 10.295], [4.764, 8.948, 5.199], [9.598, 1.226, 2.949], [10.457, 1.857, 5.953], [9.626, 9.861, 7.598], [1.508, 2.971, 4.025], [1.047, 0.857, 8.658], [8.495, 6.668, 6.867], [4.475, 6.276, 6.613], [7.069, 10.318, 10.48], [7.162, 2.138, 5.402], [10.447, 4.027, 8.016], [3.242, 8.395, 7.841], [2.343, 5.097, 5.978], [3.908, 0.655, 3.834], [8.562, 6.462, 3.515], [4.685, 2.277, 7.214], [10.206, 5.061, 5.562], [10.111, 3.891, 2.187], [10.386, 2.175, 0.049], [4.68, 3.609, 4.723], [4.037, 10.473, 8.963], [7.203, 7.123, 0.921], [8.709, 8.427, 9.385], [6.526, 6.541, 5.253], [0.995, 4.602, 10.546], [4.115, 4.51, 8.882], [2.733, 2.313, 9.772], [3.903, 6.383, 3.586]], "Sn": [[4.824, 9.539, 7.25], [6.539, 6.396, 7.246], [4.419, 3.211, 10.485], [0.855, 3.618, 5.829], [6.73, 2.261, 7.446], [2.385, 7.341, 2.699], [8.466, 6.553, 10.148], [10.172, 5.962, 2.627], [7.772, 10.041, 8.615], [1.568, 3.657, 2.071], [0.257, 8.725, 5.009], [2.986, 1.251, 7.927], [4.14, 4.166, 6.618], [2.398, 6.913, 6.851], [3.43, 0.338, 1.882], [2.888, 8.76, 9.844]], "Zn": [[8.312, 0.703, 4.317], [5.725, 9.688, 3.448], [0.532, 1.295, 4.014], [4.541, 4.579, 2.973], [5.023, 5.997, 9.976], [5.376, 1.786, 4.405], [6.792, 4.149, 4.852], [2.092, 4.24, 8.844], [8.176, 7.595, 5.099], [6.086, 8.676, 0.437]]}}, "structure_relaxed_by_dft": {"cubic_cell_side_angstrom": 10.627, "positions_angstrom": {"Al": [[3.048, 9.858, 4.741], [10.217, 8.295, 8.348], [5.028, 7.229, 4.635], [9.924, 5.682, 7.197], [9.384, 2.314, 1.625], [10.214, 3.765, 9.773], [0.939, 6.547, 10.163], [1.35, 1.25, 10.459], [7.171, 3.571, 10.606]], "Ga": [[10.16, 1.032, 7.535], [6.945, 6.396, 2.594], [6.467, 0.818, 1.249]], "O": [[1.277, 10.369, 4.759], [6.396, 8.395, 7.743], [2.29, 8.073, 5.16], [10.077, 6.413, 8.881], [6.82, 5.949, 9.116], [0.932, 8.377, 9.478], [1.984, 6.145, 8.656], [6.001, 7.824, 3.213], [0.402, 7.76, 3.25], [7.702, 2.303, 1.101], [10.096, 6.639, 0.761], [4.806, 1.76, 1.156], [3.405, 4.095, 1.461], [1.444, 5.502, 2.849], [6.41, 4.294, 6.841], [1.781, 1.686, 1.614], [2.265, 2.971, 7.147], [2.938, 9.225, 2.946], [2.262, 10.345, 0.315], [5.791, 4.549, 0.501], [4.624, 7.827, 10.181], [2.239, 7.238, 0.695], [6.701, 0.673, 3.193], [6.247, 2.637, 9.418], [5.153, 9.947, 1.556], [8.489, 1.489, 8.285], [6.416, 0.222, 7.326], [3.35, 0.043, 6.363], [0.313, 7.562, 6.773], [6.51, 4.685, 3.046], [8.974, 9.337, 4.841], [8.659, 4.427, 10.291], [4.758, 8.938, 5.201], [9.597, 1.201, 2.934], [10.423, 1.868, 5.928], [9.62, 9.848, 7.58], [1.521, 2.962, 4.009], [1.044, 0.85, 8.649], [8.5, 6.674, 6.871], [4.478, 6.292, 6.561], [7.062, 10.312, 10.458], [7.174, 2.141, 5.409], [10.423, 4.029, 8.011], [3.249, 8.381, 7.843], [2.347, 5.089, 5.975], [3.895, 0.659, 3.837], [8.552, 6.455, 3.526], [4.68, 2.276, 7.209], [10.215, 5.076, 5.548], [10.096, 3.883, 2.181], [10.374, 2.17, 0.047], [4.679, 3.608, 4.718], [4.043, 10.47, 8.958], [7.196, 7.115, 0.927], [8.707, 8.422, 9.377], [6.536, 6.538, 5.244], [0.991, 4.593, 10.534], [4.116, 4.514, 8.854], [2.725, 2.315, 9.753], [3.893, 6.36, 3.586]], "Sn": [[4.82, 9.533, 7.245], [6.543, 6.39, 7.236], [4.408, 3.214, 10.467], [0.858, 3.613, 5.801], [6.722, 2.26, 7.447], [2.381, 7.335, 2.706], [8.457, 6.556, 10.141], [10.16, 5.958, 2.633], [7.764, 10.023, 8.597], [1.563, 3.659, 2.058], [0.255, 8.716, 5.011], [2.983, 1.248, 7.917], [4.145, 4.163, 6.607], [2.404, 6.908, 6.842], [3.425, 0.343, 1.884], [2.886, 8.752, 9.843]], "Zn": [[8.312, 0.714, 4.322], [5.738, 9.667, 3.459], [0.537, 1.283, 3.998], [4.551, 4.565, 2.953], [5.014, 6.003, 9.964], [5.374, 1.78, 4.406], [6.802, 4.134, 4.85], [2.081, 4.227, 8.821], [8.167, 7.604, 5.094], [6.089, 8.667, 0.45]]}}, "run_times": ["melt and quench on the learned potential PET-MAD-S 1.6 (with VASP's single points, to correct its pressure), 6 runs (98 to 103 atoms): 1,776 to 4,521 s each on 16 vCPUs (AMD EPYC, Intel Xeon).", "r²SCAN+rVV10 relaxation in VASP, 6 runs (98 to 103 atoms): 492 to 1,214 s each on 16 vCPUs (AMD EPYC, Intel Xeon).", "r²SCAN response to a field in VASP, 4 runs (98 to 103 atoms): 1,268 to 3,019 s each on 16 vCPUs (AMD EPYC, Intel Xeon).", "r²SCAN+rVV10 force constants in VASP, 4 runs (98 to 103 atoms): 1,250 to 1,670 s each on 16 vCPUs (AMD EPYC, Intel Xeon).", "r²SCAN+rVV10 elastic constants in VASP, 6 runs (98 to 103 atoms): 1,809 to 2,924 s each on 16 vCPUs (AMD EPYC, Intel Xeon).", "HSE06 levels in VASP, 4 runs (98 to 103 atoms): 164 to 378 s each on 16 vCPUs (AMD EPYC, Intel Xeon).", "r²SCAN optical spectrum in VASP, 4 runs (98 to 103 atoms): 1,134 to 2,255 s each on 16 vCPUs (AMD EPYC, Intel Xeon)."]}